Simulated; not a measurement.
{"formula": "Pd3AuZn4", "space_group": "P4/mmm", "property": "plasma frequency and Fermi velocity", "method": {"name": "r²SCAN", "program": "The DFT code and BoltzTraP2 26.3.1", "known_error": "In our tests on 28 metals, its plasma frequencies missed the measured ones by 13% in the median and were mostly too high, most of all in the magnets Fe and FeSn, at 1.7 and 2.6 times the measured."}, "notes": ["BoltzTraP2 interpolated the bands from 432 irreducible k-points. The sums over the Fermi surface are at 300 K, without spin–orbit coupling. The plasma frequency is Drude's, unscreened. All electrons are taken to have one mean free path λ, which isn't calculated. Correlations that make electrons heavier are left out."], "structure": {"cell": {"a": 2.92, "c": 13.477}, "sites": [["Pd", "1a", 0, 0, 0], ["Pd", "2g", 0, 0, 0.2428], ["Au", "1b", 0, 0, 0.5], ["Zn", "2h", 0.5, 0.5, 0.1216], ["Zn", "2h", 0.5, 0.5, 0.3642]], "relaxed_in": "r²SCAN", "starting_structure": "a calculated one from the Alexandria database"}, "values": {"plasma_frequency_eV": 6.75, "rms_fermi_velocity_1e5_m_per_s": 9.95, "resistivity_times_mean_free_path_1e-16_ohm_m2": 11.6, "lowest_plasma_frequency_eV": 6.29, "highest_plasma_frequency_eV": 7.59, "resistivity_times_mean_free_path_along_best_axis_1e-16_ohm_m2": 10.5, "resistivity_times_mean_free_path_along_worst_axis_1e-16_ohm_m2": 12.3}, "ground_state": {"method": "r²SCAN", "program": "dft", "energy_above_hull_meV_per_atom": 8, "magnetic_order": "none"}, "notes_on_the_results": {"notes": ["The plasma frequency is 6.29 eV in the ab plane and 7.59 along c, with a root mean square of 6.75. On their own k-mesh, these sums have 0.25 states per eV and atom at the Fermi level.", "The resistivity times λ is 12.3 × 10⁻¹⁶ Ω m² in the ab plane and 10.5 along c, with a harmonic mean of 11.6."]}, "run_times": {"this_property": ["r²SCAN single point with band energies, 2 runs (8 atoms, 392 k-points): 13 s (bands at 84 k-points) and 24 s (bands at 180 k-points) on 4 vCPUs (AMD EPYC).", "r²SCAN single point with band energies, 3 runs (8 atoms, 392 k-points): from 11 s (bands at 320 k-points) to 15 s (bands at 432 k-points) on 16 vCPUs (AMD EPYC), summing to 37 s.", "BoltzTraP2, band interpolation and Boltzmann transport, 3 runs (8 atoms, 8 bands): from 14 s (180 irreducible k-points) to 18 s (432 irreducible k-points) on 4 vCPUs (AMD EPYC), summing to 49 s.", "Together these used 16 vCPU-minutes."]}}